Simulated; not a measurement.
{"formula": "Na3GdCl6", "space_group": "R3", "property": "Mössbauer parameters", "of": {"nucleus": "155Gd"}, "method": {"name": "r²SCAN+rVV10", "program": "dft", "known_error": "In our tests its isomer shifts missed 17 measured ones by 0.02 mm/s on average, of a range of 0.7."}, "notes": ["The parameters are for atoms at rest. Velocities are for the γ ray of 86.5 keV. The coupling is eQVzz, for the ground level's tabulated quadrupole moment Q of +1270 mb (Stone, IAEA, INDC(NDS)-0833, 2021).", "The isomer shift is against a source in SmPd₃, from the density at the nucleus by a straight line that is fitted to the measured shifts of 17 sites. Thirteen of those sites are in closely related silicides, and none is in an oxide. In our tests on three metals, Vzz was 0.4 to 1.6 times the measured one.", "Spin–orbit coupling is left out, which can move the gradients at and beside Gd. In our tests it moved some heavy elements' by next to nothing, and Bi's in Bi₂Se₃ by over half.", "The gradients are those of the magnetic state, whose order, uneven filling of the orbitals or slight distortion can give a site a gradient or an asymmetry that the structure's symmetry forbids.", "The remaining notes are on the crystal's structure and ground state.", "The gap of a halide in r²SCAN+rVV10 is typically 25 to 35% too narrow, by our tests.", "r²SCAN+rVV10 can choose the wrong magnetic order, or give one to a crystal that really has none."], "caution": "The crystal's structure or ground state is in some doubt; see the notes after the results.", "structure": {"cell": {"a": 6.912, "c": 18.623}, "sites": [["Na", "3a", 0, 0, 0], ["Na", "3a", 0, 0, 0.199], ["Na", "3a", 0, 0, 0.4947], ["Gd", "3a", 0, 0, 0.6926], ["Cl", "9b", 0.0314, 0.3454, 0.7657], ["Cl", "9b", 0.0336, 0.6683, 0.2676]], "relaxed_in": "r²SCAN+rVV10", "starting_structure": "a guess, made by putting other elements into another crystal's structure, and relaxing or resizing it with learned potentials"}, "values": {"sites": {"Gd": {"isomer_shift_mm_per_s": 0.52, "quadrupole_coupling_mm_per_s": 0.29, "Vzz_1e21_V_per_m2": 0.65, "asymmetry": 0, "Vzz_axis": "along c"}}}, "ground_state": {"method": "r²SCAN+rVV10", "program": "dft", "energy_above_hull_meV_per_atom": 15, "magnetic_order": "ferromagnetic", "kind_of_order_is_decided_in_this_method": false}, "notes_on_the_results": {"notes": ["No hyperfine field is given, since in our tests at Eu and Gd its contact part was 3 to 8 times the whole measured field.", "The remaining notes are on the crystal's structure and ground state.", "The magnetic order is undecided, since the lowest states are too close to rank with confidence."]}, "run_times": {"this_property": ["r²SCAN+rVV10 single point with electric field gradients (10 atoms, 200 k-points, spin-polarised): 31 s on 16 vCPUs (AMD EPYC)."]}}